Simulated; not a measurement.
{"formula": "C6H15CdN9O3", "space_group": "Cc", "property": "effective masses", "method": {"name": "r²SCAN+rVV10 without spin–orbit coupling or phonons, as the bare bands' conductivity masses, averaged over each edge's carriers at 300 K", "program": "The DFT code and BoltzTraP2 26.3.1"}, "notes": ["A carrier's mass is the harmonic mean over directions.", "The distance to the next band is the least at one k-point, among the states within 0.1 eV of the edge.", "A density-of-states mass gives the effective density of states at 300 K, and can lie under the conductivity mass where a band isn't parabolic.", "Values are capped at 50 mₑ. A heavier mass is only rough, and the interpolation's noise can make it far too light.", "Coordinates of k are in the reciprocal axes of the conventional cell.", "The remaining notes are on the crystal's structure and ground state.", "In a crystal of molecules, the gap in r²SCAN+rVV10 was typically 35 to 45% narrower than by G₀W₀ in our tests."], "values": {"electron_mass_mₑ": 12, "electron_masses_by_direction_mₑ": {"at 5° from c": 11, "along b": 11, "at 5° from the normal to the bc plane": 14}, "electron_density_of_states_mass_mₑ": 8.5, "effective_density_of_conduction_states_at_300_K_per_cm3": 6.2e+20, "conduction_bottom_at": "near k = (1, 0.27, 0)", "distance_to_the_next_conduction_band_eV": 0.0, "hole_mass_mₑ": 43, "hole_masses_by_direction_mₑ": {"along b": 31, "at 6° from [101]": 33, "at 9° from [10−1]": "over 50"}, "hole_density_of_states_mass_mₑ": 14, "effective_density_of_valence_states_at_300_K_per_cm3": 1.3e+21, "valence_top_at": "zone-boundary point k = (1, 0, 0)", "distance_to_the_next_valence_band_eV": 0.0}, "structure": {"cell": {"a": 13.029, "b": 7.566, "c": 12.29, "beta": 98.97}, "sites": [["Cd", "4a", 0.008, 0.1494, -0.0029], ["C", "4a", 0.0014, 0.5074, 0.8098], ["C", "4a", 0.0639, 0.463, 0.4202], ["C", "4a", 0.3038, 0.3566, 0.3102], ["C", "4a", 0.3045, 0.4423, 0.81], ["C", "4a", 0.3341, 0.3545, 0.9185], ["C", "4a", 0.3979, 0.0858, 0.3112], ["O", "4a", 0.1158, 0.0206, 0.8716], ["O", "4a", 0.1224, 0.0159, 0.1431], ["O", "4a", 0.3747, 0.2052, 0.5846], ["N", "4a", 0.0807, 0.4189, 0.0025], ["N", "4a", 0.1121, 0.3129, 0.4525], ["N", "4a", 0.1402, 0.4983, 0.0866], ["N", "4a", 0.1591, 0.3411, 0.5563], ["N", "4a", 0.2929, 0.2038, 0.9474], ["N", "4a", 0.3459, 0.1622, 0.0465], ["N", "4a", 0.4156, 0.2829, 0.0779], ["N", "4a", 0.4094, 0.406, 0.9988], ["N", "4a", 0.4085, 0.2784, 0.3248], ["H", "4a", 0.0468, 0.4334, 0.7571], ["H", "4a", 0.114, 0.0117, 0.2211], ["H", "4a", 0.1203, 0.1041, 0.3984], ["H", "4a", 0.1352, 0.1064, 0.6241], ["H", "4a", 0.1843, 0.0787, 0.8966], ["H", "4a", 0.2273, 0.3959, 0.7743], ["H", "4a", 0.2649, 0.3072, 0.3764], ["H", "4a", 0.2589, 0.312, 0.2321], ["H", "4a", 0.305, 0.2546, 0.5808], ["H", "4a", 0.3645, 0.0763, 0.5772], ["H", "4a", 0.346, 0.0562, 0.2345], ["H", "4a", 0.3565, 0.3956, 0.7538], ["H", "4a", 0.3606, 0.0362, 0.3784], ["H", "4a", 0.4443, 0.323, 0.2618], ["H", "4a", 0.4867, 0.1359, 0.77]], "relaxed_in": "r²SCAN+rVV10", "starting_structure": "a measured one from the Crystallography Open Database"}, "ground_state": {"method": "r²SCAN+rVV10", "program": "dft", "energy_above_hull_meV_per_atom": 181, "magnetic_order": "none"}, "notes_on_the_results": {"notes": ["Holes, whose edge lies at the zone-boundary point k = (1, 0, 0): 30.8 mₑ along b, 33.4 at 6° from [101] and 140 at 9° from [10−1], with a harmonic mean of 43.1. Their density-of-states mass, with all bands and valleys, is 13.7 mₑ. At the edge's own wavevector, the next band lies 0.05 eV lower. Among the states within 0.1 eV of the edge, that vertical distance falls to zero.", "The remaining notes are on the crystal's structure and ground state.", "Its volume ends 8% smaller than in the measured structure from which it began. The calculation leaves out thermal and zero-point expansion."], "on_the_method": {"known_error": "We have no test on crystals of molecules or on bands as narrow as its electrons' and holes', whose masses depend strongly on the functional, and whose real carriers often hop as small polarons."}}, "run_times": {"this_property": ["r²SCAN+rVV10 single point with band energies, 4 runs (68 atoms, 18 k-points): from 27 s (bands at 34 k-points) to 3.5 min (bands at 320 k-points) on 16 vCPUs (Intel Xeon), summing to 8.9 min.", "BoltzTraP2, band interpolation and Boltzmann transport (68 atoms, 6 bands, 99 irreducible k-points): 4 s on 4 vCPUs (AMD EPYC).", "Together these used 2.4 vCPU-hours."]}}